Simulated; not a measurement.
{"material": "amorphous SiO₂/largely crystalline HfO₂ with an oxide layer of 50% In and 50% La, at 10.9×10¹⁴ cations/cm²", "family": "thinner and thicker dipole layers between amorphous silica and largely crystalline hafnia", "design": {"dopant": "In", "codopant": "La", "share": 50, "cations": 12}, "added_cations_1e14_per_cm2": {"In": 5.44, "La": 5.44}, "method": "Learned potentials made this structure. NEP89 quenched the two films, and PET-MAD relaxed them, and then, with every mass set to 25 u, melted the middle of the stack at 5000 K, held it at 3200 K for 4.5 ps, cooled it to 1400 K in 9 ps and then to 100 K, and relaxed it. r²SCAN at 500 eV (PAW, Γ point, dipole correction) then relaxed it for up to 12 steps, towards 0.12 eV/Å. Atoms tagged 0 stayed where the potentials put them, and those tagged 2 moved as one body. The undoped stacks' and crystalline oxides' values were calculated beforehand in the DFT code, with the same PAW files. A threshold shift is the vacuum step of a blank, which is the same stack with a layer of HfO₂, less this stack's. The blank's layer has as many cations as this one. What HSE06 adds to the blank is taken from a blank with eight. No cell was tested for whether bonds still join the silica to the hafnia.", "check_against_measurements": "At this dose the method failed its check. With La, Al and Y, mean shifts from the blank were 0.37 V off, where predicting no shift gives 0.29, though the three came out in the measured order. From the stack with no layer, which wasn't the check's zero, they were 0.20 V off. The measured values were interpolated or scaled from other doses, and the other elements and quantities are unchecked at this one. No measured shift was compared for In. Measured with La alone, in other stacks: −55 mV for each 10¹⁴/cm² (Suarez-Segovia et al., IEEE Electron Device Letters), and −0.35 V from a cap of unknown dose (Sato et al., VLSI Symposium 2008).", "limits": "There is no silicon channel, gate metal or fixed charge, and the layer was put at the interface by hand. The potentials have no explicit long-range electrostatics. PET-MAD's energies favour large dipoles more than r²SCAN's do, so it probably exaggerates differences between layers. The slab's free faces can set its gap. The melt's height is fixed by an assumed volume for each oxide, which the added thickness mostly repeats.", "note": "This is one small glass. Its step scatters from glass to glass by 0.6 to 1.2 V, depending on the layer, so only the mean of many is a prediction. A state's shares are as the DFT code divides it among the atoms, and another division would give other shares.", "zero_of_the_shifts": "The blank only adds HfO₂ to HfO₂, which should shift nothing, yet its vacuum step lies 0.41 ± 0.05 V from that of the stack with no layer, for an unknown cause. So the zero of these shifts is unsure by about that much, and those from the blank were mostly more negative than the measured ones.", "threshold_shift_of_all_cells_V": {"mean": -0.712, "standard_error": 0.066, "cells": 126, "mean_from_the_stack_with_no_layer": -0.309}, "r2SCAN": {"vacuum_step_hafnia_less_silica_eV": -1.463, "slab_gap_eV": 3.682, "highest_filled_state_shares": {"Si": 0.01, "O": 0.94, "Hf": 0.02, "La": 0.02, "In": 0.0}, "lowest_empty_state_shares": {"Si": 0.06, "O": 0.54, "Hf": 0.01, "La": 0.03, "In": 0.36}, "threshold_shift_V": -0.765, "largest_force_left_eV_per_angstrom": 0.112, "dopants": {"In": {"effective_coordination_number": 4.73, "oxygen_bond_angstrom": 2.126, "share_of_its_oxygens_on_Si": 0.46, "share_of_its_oxygens_on_Hf": 0.42}, "La": {"effective_coordination_number": 5.85, "oxygen_bond_angstrom": 2.475, "share_of_its_oxygens_on_Si": 0.75, "share_of_its_oxygens_on_Hf": 0.17}}, "Si_O_Si_bridges": 37, "oxygens_on_one_Si": 22, "O_O_bonds": 0}, "structure_from_the_learned_potentials": {"cell_angstrom": [10.5, 10.5, 31.0], "elements": "Si O O O O O O Si O Si O O Si O Si Si O O O O O O O Si O Si Si Si O Si O O Si O Si O O O Si Si O O O O O O Si Si O O O O O O Si Si O O O O O Si Si O O O O Si O Si O Si O Hf Hf O Hf Hf Hf O O Hf Hf O O Hf Hf O Hf O O O O O O O Hf O Hf Hf O O O Hf O O O O O O Hf O O Hf O O O Hf O O O Hf O O O Hf O Hf O O O O O O O Hf Hf O Hf Hf O O O O La In O La O O O O La In La In O In O O O O La O O O O La O O O In O In", "tags": "000101010101000101100110101010011100000101101001111000110010110010111110122221212221221211212122211112212211221111111222222112211121212112212111111111111111111111111111111111", "positions_angstrom": [[4.192, 7.309, 6.485], [10.113, 2.678, 7.161], [5.676, 0.878, 5.363], [4.322, 8.575, 12.784], [7.445, 2.252, 6.868], [6.745, 4.692, 15.618], [2.158, 2.069, 6.64], [6.6, 6.042, 14.756], [2.629, 6.923, 6.258], [0.876, 7.236, 15.288], [1.363, 6.406, 8.586], [3.475, 0.075, 11.386], [7.486, 5.762, 8.819], [6.693, 7.176, 8.706], [5.198, 10.013, 6.182], [8.952, 1.455, 10.645], [8.448, 8.192, 6.618], [7.398, 5.047, 10.269], [2.635, 8.179, 10.506], [10.499, 6.681, 6.218], [5.989, 3.708, 5.495], [7.624, 1.481, 11.596], [0.14, 8.373, 9.711], [3.377, 1.341, 7.435], [8.49, 8.187, 11.253], [1.363, 6.176, 6.958], [9.184, 1.68, 17.494], [5.959, 2.256, 6.245], [3.441, 1.462, 14.429], [1.162, 3.162, 7.321], [6.44, 9.789, 7.203], [0.469, 1.895, 13.574], [1.351, 7.325, 9.949], [2.194, 8.121, 15.644], [8.837, 1.728, 7.466], [5.156, 6.067, 6.126], [8.263, 9.516, 9.022], [6.666, 4.734, 7.865], [5.213, 7.354, 9.323], [4.168, 4.826, 13.647], [4.788, 8.552, 5.579], [9.89, 2.66, 11.18], [4.669, 6.079, 10.125], [4.737, 2.256, 7.345], [9.724, 0.044, 10.875], [1.644, 3.34, 8.877], [6.424, 5.077, 6.271], [0.582, 2.781, 12.259], [10.06, 8.234, 15.544], [4.127, 2.844, 10.277], [5.57, 0.244, 16.193], [8.926, 6.031, 8.136], [8.643, 1.626, 9.073], [3.774, 10.405, 6.851], [7.368, 1.08, 13.19], [1.348, 5.755, 12.61], [4.245, 7.67, 8.083], [7.83, 5.786, 5.771], [5.208, 8.627, 10.387], [1.404, 4.589, 6.635], [3.796, 4.103, 15.017], [9.288, 9.101, 10.218], [8.938, 6.659, 6.625], [8.978, 0.225, 6.853], [9.523, 4.307, 19.792], [2.813, 1.052, 8.932], [0.531, 4.339, 12.856], [2.614, 2.421, 9.842], [1.953, 2.442, 11.381], [3.834, 9.019, 11.283], [5.799, 1.36, 19.393], [8.029, 9.513, 7.411], [4.238, 1.626, 21.448], [9.506, 1.5, 25.21], [4.259, 9.333, 24.109], [0.76, 7.894, 25.634], [6.007, 1.498, 25.211], [2.418, 5.438, 21.551], [9.506, 6.749, 25.209], [4.275, 4.714, 22.049], [2.508, 8.216, 23.817], [7.756, 9.336, 24.112], [2.508, 6.746, 25.206], [5.24, 6.052, 13.834], [0.754, 5.453, 25.576], [0.758, 4.082, 24.108], [0.714, 8.153, 20.385], [7.752, 5.456, 25.583], [4.219, 2.76, 19.556], [4.098, 2.753, 17.577], [7.758, 2.648, 25.636], [7.822, 1.508, 21.176], [6.008, 2.968, 23.821], [0.795, 9.561, 21.996], [7.759, 7.897, 25.637], [4.257, 7.894, 25.635], [7.756, 4.086, 24.11], [0.717, 5.83, 16.086], [2.429, 0.477, 21.36], [7.765, 8.224, 20.318], [8.829, 5.823, 17.045], [2.508, 2.966, 23.816], [4.255, 2.645, 25.635], [5.982, 0.533, 21.422], [7.753, 0.206, 25.585], [9.496, 0.247, 23.625], [0.974, 4.016, 18.091], [10.106, 2.356, 16.288], [0.76, 2.644, 25.634], [2.503, 0.242, 23.624], [9.453, 5.533, 21.469], [7.747, 9.561, 21.996], [5.664, 6.992, 20.359], [10.467, 5.745, 18.104], [2.254, 9.539, 19.877], [9.514, 9.39, 20.142], [1.812, 0.283, 16.405], [0.758, 9.332, 24.108], [9.506, 8.22, 23.821], [6.003, 0.245, 23.625], [0.754, 0.203, 25.578], [4.257, 4.083, 24.108], [2.504, 5.492, 23.623], [8.113, 10.166, 13.557], [8.868, 0.19, 16.931], [6.008, 6.746, 25.21], [6.002, 5.495, 23.623], [9.485, 0.352, 21.52], [7.801, 6.74, 21.674], [7.801, 4.24, 21.952], [4.258, 0.203, 25.58], [7.428, 8.514, 18.269], [6.008, 8.219, 23.821], [4.203, 8.939, 18.186], [9.495, 5.496, 23.624], [6.118, 5.386, 21.488], [0.841, 3.034, 19.922], [9.507, 2.97, 23.821], [2.508, 1.497, 25.208], [4.232, 8.393, 20.14], [4.257, 5.452, 25.579], [0.85, 6.846, 13.691], [9.508, 6.868, 19.785], [2.784, 7.073, 20.495], [9.067, 4.269, 15.01], [2.156, 9.164, 17.611], [6.086, 9.497, 20.128], [5.702, 2.539, 15.784], [4.962, 3.734, 12.661], [5.777, 0.799, 13.313], [0.725, 4.198, 21.839], [2.913, 5.415, 12.812], [6.882, 8.233, 12.672], [5.507, 4.338, 10.663], [2.153, 2.673, 16.237], [7.729, 3.007, 19.68], [0.649, 6.71, 21.761], [8.307, 7.814, 16.6], [5.907, 4.025, 19.962], [1.031, 6.248, 11.124], [6.603, 7.557, 15.408], [0.62, 1.554, 21.445], [10.087, 0.199, 14.95], [7.848, 2.241, 14.24], [4.164, 9.566, 21.856], [2.668, 4.14, 20.061], [7.797, 2.572, 17.61], [3.941, 9.776, 14.837], [9.86, 1.747, 18.999], [7.907, 6.075, 13.784], [2.403, 1.673, 19.621], [4.068, 1.736, 12.429], [0.992, 7.569, 18.377], [6.06, 10.145, 18.042]]}, "structure_after_r2SCAN": {"cell_angstrom": [10.5, 10.5, 31.0], "elements": "Si O O O O O O Si O Si O O Si O Si Si O O O O O O O Si O Si Si Si O Si O O Si O Si O O O Si Si O O O O O O Si Si O O O O O O Si Si O O O O O Si Si O O O O Si O Si O Si O Hf Hf O Hf Hf Hf O O Hf Hf O O Hf Hf O Hf O O O O O O O Hf O Hf Hf O O O Hf O O O O O O Hf O O Hf O O O Hf O O O Hf O O O Hf O Hf O O O O O O O Hf Hf O Hf Hf O O O O La In O La O O O O La In La In O In O O O O La O O O O La O O O In O In", "tags": "000101010101000101100110101010011100000101101001111000110010110010111110122221212221221211212122211112212211221111111222222112211121212112212111111111111111111111111111111111", "positions_angstrom": [[4.192, 7.309, 6.485], [10.113, 2.678, 7.161], [5.676, 0.878, 5.363], [4.296, 8.392, 12.705], [7.445, 2.252, 6.868], [6.502, 4.458, 15.47], [2.158, 2.069, 6.64], [6.42, 5.844, 14.657], [2.629, 6.923, 6.258], [0.718, 6.998, 15.108], [1.363, 6.406, 8.586], [3.29, -0.072, 11.464], [7.486, 5.762, 8.819], [6.693, 7.176, 8.706], [5.198, 10.013, 6.182], [8.861, 1.377, 10.633], [8.448, 8.192, 6.618], [7.399, 5.045, 10.271], [2.594, 8.048, 10.516], [10.499, 6.681, 6.218], [5.989, 3.708, 5.495], [7.453, 1.385, 11.445], [0.141, 8.417, 9.665], [3.377, 1.341, 7.435], [8.505, 8.058, 11.196], [1.363, 6.176, 6.958], [8.825, 1.186, 17.225], [5.959, 2.256, 6.245], [3.308, 1.36, 14.321], [1.162, 3.162, 7.321], [6.44, 9.789, 7.203], [0.446, 1.862, 13.569], [1.279, 7.302, 9.926], [2.067, 7.784, 15.541], [8.837, 1.728, 7.466], [5.156, 6.067, 6.126], [8.263, 9.516, 9.022], [6.666, 4.734, 7.865], [5.213, 7.354, 9.323], [3.969, 4.739, 13.538], [4.788, 8.552, 5.579], [9.769, 2.573, 11.233], [4.748, 6.091, 10.189], [4.737, 2.256, 7.345], [9.651, -0.015, 10.929], [1.644, 3.34, 8.877], [6.424, 5.077, 6.271], [0.518, 2.712, 12.227], [9.941, 8.039, 15.304], [4.087, 2.84, 10.272], [5.324, -0.027, 15.922], [8.926, 6.031, 8.136], [8.643, 1.626, 9.073], [3.774, 10.405, 6.851], [7.172, 0.915, 13.01], [1.25, 5.663, 12.445], [4.245, 7.67, 8.083], [7.83, 5.786, 5.771], [5.151, 8.656, 10.337], [1.404, 4.589, 6.635], [3.435, 3.997, 14.831], [9.26, 9.048, 10.215], [8.938, 6.659, 6.625], [8.978, 0.225, 6.853], [9.044, 3.879, 19.465], [2.813, 1.052, 8.932], [0.448, 4.266, 12.766], [2.587, 2.415, 9.826], [1.875, 2.366, 11.335], [3.771, 8.919, 11.259], [5.362, 1.027, 19.123], [8.029, 9.513, 7.411], [3.787, 1.262, 21.14], [9.058, 1.114, 24.842], [3.811, 8.947, 23.742], [0.312, 7.508, 25.266], [5.559, 1.112, 24.843], [1.975, 5.075, 21.185], [9.058, 6.363, 24.841], [3.827, 4.31, 21.671], [2.06, 7.831, 23.449], [7.308, 8.95, 23.745], [2.06, 6.36, 24.838], [5.009, 5.955, 13.826], [0.306, 5.068, 25.208], [0.31, 3.697, 23.74], [0.286, 7.786, 20.065], [7.304, 5.07, 25.215], [3.776, 2.427, 19.246], [3.722, 2.429, 17.287], [7.31, 2.262, 25.269], [7.384, 1.131, 20.869], [5.56, 2.583, 23.453], [0.359, 9.184, 21.641], [7.311, 7.511, 25.269], [3.809, 7.508, 25.267], [7.308, 3.7, 23.743], [0.459, 5.547, 15.796], [1.996, 0.124, 21.03], [7.323, 7.862, 20.003], [8.54, 5.684, 16.694], [2.06, 2.58, 23.448], [3.807, 2.259, 25.267], [5.532, 0.172, 21.109], [7.305, -0.179, 25.217], [9.048, -0.139, 23.258], [0.488, 3.662, 17.752], [9.74, 1.91, 16.068], [0.312, 2.259, 25.266], [2.055, -0.144, 23.256], [9.008, 5.135, 21.109], [7.326, 9.183, 21.649], [5.216, 6.64, 20.024], [10.1, 5.467, 17.781], [1.819, 9.197, 19.533], [9.083, 9.009, 19.796], [1.51, -0.015, 15.984], [0.31, 8.947, 23.741], [9.058, 7.835, 23.454], [5.555, -0.14, 23.257], [0.306, -0.182, 25.21], [3.809, 3.698, 23.74], [2.056, 5.106, 23.256], [7.875, 9.978, 13.325], [8.628, -0.331, 16.631], [5.56, 6.36, 24.842], [5.554, 5.109, 23.255], [9.063, -0.008, 21.141], [7.361, 6.339, 21.313], [7.336, 3.852, 21.593], [3.81, -0.183, 25.213], [7.015, 8.203, 18.003], [5.56, 7.833, 23.454], [3.814, 8.69, 17.871], [9.047, 5.11, 23.256], [5.666, 5.021, 21.119], [0.399, 2.661, 19.578], [9.059, 2.584, 23.454], [2.06, 1.111, 24.84], [3.804, 8.038, 19.786], [3.809, 5.066, 25.212], [0.793, 6.778, 13.495], [9.11, 6.48, 19.457], [2.342, 6.728, 20.161], [8.821, 4.024, 14.77], [1.759, 8.947, 17.338], [5.644, 9.142, 19.832], [5.389, 2.3, 15.524], [4.875, 3.656, 12.644], [5.587, 0.749, 13.184], [0.288, 3.817, 21.475], [2.821, 5.318, 12.547], [6.785, 7.924, 12.544], [5.526, 4.296, 10.695], [1.804, 2.485, 15.905], [7.265, 2.611, 19.368], [0.211, 6.318, 21.417], [8.191, 7.823, 16.42], [5.475, 3.695, 19.585], [0.838, 6.176, 10.999], [6.562, 7.394, 15.17], [0.199, 1.185, 21.13], [9.905, -0.045, 14.614], [7.718, 2.037, 14.051], [3.712, 9.186, 21.513], [2.204, 3.804, 19.678], [7.398, 2.003, 17.348], [3.659, 9.581, 14.652], [9.475, 1.257, 18.74], [7.642, 5.743, 13.568], [1.976, 1.316, 19.289], [3.923, 1.678, 12.339], [0.552, 7.311, 18.037], [5.666, 9.84, 17.774]]}, "run_times": ["melt and quench of 2 cells with the learned potential PET-MAD, 64 runs (174 atoms): 2,218 to 4,965 s each on 4 vCPUs (AMD EPYC, Intel Xeon).", "r²SCAN relaxation, 128 runs (174 atoms): 149 to 1,180 s each on 16 vCPUs (AMD EPYC, Intel Xeon).", "HSE06 single point, 4 runs (174 atoms): 470 to 795 s each on 16 vCPUs (AMD EPYC, Intel Xeon)."]}